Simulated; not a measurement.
{"material": "amorphous SiO₂/largely crystalline HfO₂ with an oxide layer of 75% Pb and 25% Ta", "family": "dipole layers between amorphous silica and largely crystalline hafnia", "design": {"dopant": "Pb", "codopant": "Ta", "share": 25}, "added_cations_1e14_per_cm2": {"Pb": 5.44, "Ta": 1.81}, "method": "Learned potentials made this structure. NEP89 quenched the two films, and PET-MAD relaxed them, and then, with every mass set to 25 u, melted the middle of the stack at 5000 K, held it at 3200 K for 4.5 ps, cooled it to 1400 K in 9 ps and then to 100 K, and relaxed it. r²SCAN at 500 eV (PAW, Γ point, dipole correction) then relaxed it for up to 12 steps, towards 0.12 eV/Å. Atoms tagged 0 stayed where the potentials put them, and those tagged 2 moved as one body. The undoped stacks' and crystalline oxides' values were calculated beforehand in the DFT code, with the same PAW files. A threshold shift is the vacuum step of a blank, which is the same stack with a layer of HfO₂, less this stack's.", "check_against_measurements": "This method missed its check: for six elements, differences between mean shifts were 0.32 V off, where 0.25 was allowed and predicting no change gives 0.44. That supports a large change's direction, and not its size. The other quantities are unchecked. No measured shift was compared for Pb.", "limits": "There is no silicon channel, gate metal or fixed charge, and the layer was put at the interface by hand. The potentials have no explicit long-range electrostatics. PET-MAD's energies favour large dipoles more than r²SCAN's do, so it probably exaggerates differences between layers. The slab's free faces can set its gap. The melt's height is fixed by an assumed volume for each oxide, which the added thickness mostly repeats.", "note": "This is one small glass. Its step scatters from glass to glass by 0.6 to 1.2 V, depending on the layer, so only the mean of many is a prediction. A state's shares are as the DFT code divides it among the atoms, and another division would give other shares.", "zero_of_the_shifts": "The blank only adds HfO₂ to HfO₂, which should shift nothing, yet its vacuum step lies 0.26 ± 0.05 V from that of the stack with no layer, for an unknown cause. So the zero of these shifts is unsure by about that much, and those from the blank were mostly more negative than the measured ones.", "threshold_shift_of_all_cells_V": {"mean": -0.718, "standard_error": 0.073, "cells": 128, "mean_from_the_stack_with_no_layer": -0.453}, "r2SCAN": {"vacuum_step_hafnia_less_silica_eV": -1.331, "slab_gap_eV": 3.611, "highest_filled_state_shares": {"O": 0.74, "Si": 0.01, "Hf": 0.03, "Ta": 0.0, "Pb": 0.22}, "lowest_empty_state_shares": {"O": 0.42, "Si": 0.02, "Hf": 0.02, "Ta": 0.03, "Pb": 0.51}, "threshold_shift_V": -0.349, "largest_force_left_eV_per_angstrom": 0.09, "dopants": {"Pb": {"effective_coordination_number": 3.53, "oxygen_bond_angstrom": 2.379, "share_of_its_oxygens_on_Si": 0.44, "share_of_its_oxygens_on_Hf": 0.5}, "Ta": {"effective_coordination_number": 4.36, "oxygen_bond_angstrom": 1.881, "share_of_its_oxygens_on_Si": 0.33, "share_of_its_oxygens_on_Hf": 0.44}}, "Si_O_Si_bridges": 43, "oxygens_on_one_Si": 10, "O_O_bonds": 0}, "structure_from_the_learned_potentials": {"cell_angstrom": [10.5, 10.5, 30.0], "elements": "O O Si O O Si O Si Si O O O Si O O O O O O O O O O Si O O O O O Si Si O Si Si O O O O Si O O O O Si Si O Si Si Si O O Si Si O Si O O O Si O O O Si O Si O O Si O O O Si O O Hf O O O Hf O Hf O O O O O O Hf O O Hf O O O O O Hf O Hf O Hf O Hf O Hf Hf O Hf Hf Hf O Hf O O Hf O O Hf O Hf O Hf O O O O O O O O Hf Hf O Hf O O O O Hf O Hf O O O Ta Pb O O Ta Pb Pb O Pb O Pb O O Pb O O O O O", "tags": "1011100100000111101111000110011001011110001000101000001011010010000110101212212112111221121111211222112222122221212121221122122111121112222112121111111111111111111", "positions_angstrom": [[7.337, 8.567, 11.769], [4.267, 9.809, 8.998], [1.753, 2.509, 10.583], [1.121, 5.335, 15.805], [7.352, 4.49, 12.736], [1.011, 0.326, 6.95], [6.202, 9.382, 7.077], [3.549, 3.364, 13.026], [4.406, 6.244, 7.419], [1.91, 1.123, 5.849], [3.037, 5.492, 7.81], [6.726, 3.792, 5.39], [10.164, 8.204, 6.838], [0.909, 6.452, 10.475], [0.28, 1.802, 10.786], [4.25, 4.297, 17.059], [8.4, 1.657, 12.061], [7.624, 4.59, 7.808], [2.506, 9.519, 10.872], [3.024, 4.429, 14.174], [2.302, 3.004, 12.042], [2.815, 1.391, 10.07], [8.337, 10.475, 8.068], [10.288, 6.881, 9.379], [7.386, 8.302, 9.116], [1.786, 3.765, 9.535], [3.019, 9.45, 13.612], [5.408, 3.419, 7.671], [9.9, 5.67, 8.373], [3.191, 8.766, 12.146], [0.125, 5.958, 16.941], [10.489, 1.35, 7.656], [3.357, 1.663, 6.376], [0.987, 6.877, 12.066], [8.288, 2.269, 6.736], [0.971, 5.621, 13.167], [2.548, 7.304, 12.164], [5.911, 6.277, 11.465], [8.274, 8.688, 10.457], [9.252, 4.658, 5.886], [2.946, 2.609, 7.657], [0.332, 9.541, 6.224], [4.795, 8.609, 11.951], [2.288, 4.052, 7.985], [7.985, 3.82, 6.417], [8.599, 2.178, 9.372], [6.153, 4.682, 11.674], [4.647, 9.438, 7.456], [2.834, 10.375, 9.524], [0.233, 6.815, 6.203], [1.908, 10.267, 8.175], [6.268, 4.406, 8.661], [8.918, 1.454, 7.974], [4.84, 5.424, 6.053], [1.983, 5.639, 14.458], [10.433, 8.205, 8.452], [10.382, 7.866, 12.688], [6.444, 4.013, 10.206], [7.622, 9.087, 7.731], [9.14, 7.317, 10.446], [4.16, 0.255, 6.603], [5.475, 5.844, 8.628], [9.193, 1.32, 10.719], [4.175, 7.852, 7.209], [10.364, 5.351, 6.841], [8.543, 8.26, 6.678], [1.026, 4.237, 6.984], [6.07, 7.658, 12.29], [0.856, 2.736, 18.51], [4.233, 2.712, 5.459], [4.764, 3.997, 12.181], [5.255, 3.833, 6.075], [5.689, 6.056, 18.805], [6.63, 0.84, 24.55], [7.045, 2.663, 20.53], [6.633, 4.34, 24.56], [1.378, 0.838, 24.551], [5.768, 2.741, 18.987], [2.674, 9.581, 24.182], [4.077, 2.146, 13.962], [7.027, 5.905, 20.47], [9.4, 2.588, 22.791], [2.523, 0.545, 19.943], [0.204, 7.759, 21.008], [5.573, 4.391, 20.942], [9.071, 7.84, 24.603], [6.678, 6.087, 22.598], [4.409, 1.083, 19.175], [8.132, 4.28, 20.636], [6.674, 9.59, 22.593], [1.326, 6.177, 20.332], [9.87, 7.327, 16.503], [8.662, 10.201, 17.25], [5.666, 7.74, 20.868], [6.679, 2.597, 22.596], [5.007, 9.575, 15.403], [1.495, 2.441, 20.441], [1.426, 6.084, 22.598], [2.676, 2.584, 24.184], [6.63, 7.841, 24.552], [4.241, 7.579, 19.183], [9.475, 4.754, 16.977], [7.926, 9.587, 24.177], [4.146, 9.583, 22.791], [0.012, 0.838, 23.077], [7.927, 2.586, 24.181], [0.105, 0.885, 20.806], [7.927, 6.087, 24.184], [2.675, 6.082, 24.186], [0.012, 7.837, 23.078], [3.82, 7.834, 24.609], [6.455, 10.381, 16.77], [3.824, 4.333, 24.61], [3.279, 2.859, 19.664], [5.261, 7.835, 23.081], [3.98, 7.721, 17.124], [4.149, 6.085, 22.798], [6.43, 9.714, 20.502], [1.378, 7.834, 24.554], [0.015, 4.338, 23.081], [0.686, 4.301, 20.859], [1.227, 9.523, 20.396], [9.071, 0.835, 24.602], [9.398, 9.588, 22.785], [3.232, 5.746, 19.778], [3.819, 0.829, 24.604], [1.429, 2.594, 22.597], [8.308, 6.518, 19.082], [8.167, 9.006, 19.849], [6.739, 0.36, 18.742], [4.507, 4.335, 19.008], [5.266, 4.337, 23.085], [1.944, 9.701, 16.228], [8.705, 8.104, 18.056], [0.752, 6.101, 18.405], [4.151, 2.587, 22.797], [1.425, 9.585, 22.595], [9.074, 4.335, 24.604], [5.26, 0.835, 23.079], [4.733, 9.515, 19.283], [8.964, 0.333, 19.315], [1.382, 4.337, 24.559], [8.582, 2.312, 18.714], [9.399, 6.087, 22.794], [3.288, 8.735, 15.5], [8.716, 6.669, 13.725], [5.36, 0.959, 21.001], [2.777, 7.005, 14.802], [9.838, 2.998, 17.542], [3.209, 2.516, 16.174], [8.361, 2.791, 13.88], [10.112, 1.941, 16.084], [5.567, 0.416, 13.541], [10.475, 9.477, 18.855], [5.756, 6.386, 16.343], [6.932, 8.318, 17.112], [6.436, 7.398, 13.833], [10.212, 10.174, 15.574], [9.027, 10.156, 10.52], [7.925, 0.866, 20.938], [4.648, 0.981, 17.187], [7.057, 0.974, 15.186], [2.5, 8.061, 19.998]]}, "structure_after_r2SCAN": {"cell_angstrom": [10.5, 10.5, 30.0], "elements": "O O Si O O Si O Si Si O O O Si O O O O O O O O O O Si O O O O O Si Si O Si Si O O O O Si O O O O Si Si O Si Si Si O O Si Si O Si O O O Si O O O Si O Si O O Si O O O Si O O Hf O O O Hf O Hf O O O O O O Hf O O Hf O O O O O Hf O Hf O Hf O Hf O Hf Hf O Hf Hf Hf O Hf O O Hf O O Hf O Hf O Hf O O O O O O O O Hf Hf O Hf O O O O Hf O Hf O O O Ta Pb O O Ta Pb Pb O Pb O Pb O O Pb O O O O O", "tags": "1011100100000111101111000110011001011110001000101000001011010010000110101212212112111221121111211222112222122221212121221122122111121112222112121111111111111111111", "positions_angstrom": [[7.339, 8.624, 11.748], [4.267, 9.809, 8.998], [1.739, 2.498, 10.561], [1.173, 5.28, 15.684], [7.272, 4.489, 12.743], [1.011, 0.326, 6.95], [6.202, 9.382, 7.077], [3.565, 3.415, 12.903], [4.406, 6.244, 7.419], [1.91, 1.123, 5.849], [3.037, 5.492, 7.81], [6.726, 3.792, 5.39], [10.164, 8.204, 6.838], [0.932, 6.443, 10.423], [0.282, 1.782, 10.764], [4.217, 4.297, 16.777], [8.398, 1.639, 12.046], [7.624, 4.59, 7.808], [2.472, 9.463, 10.799], [3.101, 4.493, 14.049], [2.27, 3.02, 12.008], [2.82, 1.38, 10.073], [8.337, 10.475, 8.068], [10.288, 6.881, 9.379], [7.386, 8.302, 9.116], [1.773, 3.755, 9.52], [2.906, 9.466, 13.473], [5.408, 3.419, 7.671], [9.9, 5.67, 8.373], [3.182, 8.732, 12.062], [0.076, 5.96, 16.682], [10.489, 1.35, 7.656], [3.357, 1.663, 6.376], [1.042, 6.87, 12.006], [8.288, 2.269, 6.736], [0.983, 5.605, 13.084], [2.621, 7.237, 12.06], [5.966, 6.32, 11.384], [8.287, 8.698, 10.445], [9.252, 4.658, 5.886], [2.946, 2.609, 7.657], [0.332, 9.541, 6.224], [4.798, 8.615, 11.933], [2.288, 4.052, 7.985], [7.985, 3.82, 6.417], [8.599, 2.178, 9.372], [6.15, 4.72, 11.623], [4.647, 9.438, 7.456], [2.831, 10.371, 9.51], [0.233, 6.815, 6.203], [1.908, 10.267, 8.175], [6.268, 4.406, 8.661], [8.918, 1.454, 7.974], [4.84, 5.424, 6.053], [2.023, 5.652, 14.353], [10.433, 8.205, 8.452], [10.482, 7.896, 12.632], [6.501, 4.013, 10.188], [7.622, 9.087, 7.731], [9.138, 7.312, 10.451], [4.16, 0.255, 6.603], [5.475, 5.844, 8.628], [9.197, 1.313, 10.71], [4.175, 7.852, 7.209], [10.364, 5.351, 6.841], [8.543, 8.26, 6.678], [1.026, 4.237, 6.984], [6.091, 7.678, 12.245], [0.876, 2.813, 18.198], [4.233, 2.712, 5.459], [4.706, 4.07, 11.991], [5.255, 3.833, 6.075], [5.694, 6.073, 18.519], [6.65, 0.884, 24.226], [7.043, 2.691, 20.206], [6.653, 4.383, 24.236], [1.399, 0.882, 24.226], [5.77, 2.772, 18.665], [2.694, 9.624, 23.857], [4.134, 2.193, 13.798], [7.039, 5.932, 20.149], [9.42, 2.631, 22.466], [2.519, 0.585, 19.619], [0.201, 7.812, 20.688], [5.582, 4.423, 20.63], [9.091, 7.883, 24.278], [6.698, 6.13, 22.274], [4.41, 1.11, 18.868], [8.137, 4.304, 20.283], [6.695, 9.633, 22.268], [1.328, 6.223, 20.041], [9.853, 7.312, 16.135], [8.675, 10.218, 16.917], [5.695, 7.775, 20.559], [6.699, 2.64, 22.272], [5.025, 9.602, 15.093], [1.497, 2.482, 20.119], [1.447, 6.128, 22.274], [2.697, 2.627, 23.86], [6.651, 7.884, 24.227], [4.267, 7.609, 18.922], [9.418, 4.772, 16.643], [7.946, 9.63, 23.852], [4.167, 9.626, 22.466], [0.033, 0.881, 22.752], [7.947, 2.629, 23.856], [0.111, 0.92, 20.478], [7.947, 6.13, 23.859], [2.695, 6.125, 23.861], [0.032, 7.88, 22.753], [3.84, 7.877, 24.284], [6.48, 10.385, 16.467], [3.845, 4.376, 24.286], [3.283, 2.889, 19.37], [5.281, 7.878, 22.756], [4.046, 7.771, 16.883], [4.169, 6.128, 22.473], [6.456, 9.756, 20.184], [1.398, 7.877, 24.229], [0.036, 4.381, 22.756], [0.688, 4.343, 20.556], [1.237, 9.561, 20.065], [9.091, 0.878, 24.277], [9.418, 9.632, 22.461], [3.214, 5.784, 19.453], [3.839, 0.872, 24.279], [1.449, 2.637, 22.273], [8.302, 6.56, 18.755], [8.182, 9.055, 19.509], [6.744, 0.386, 18.422], [4.5, 4.362, 18.709], [5.286, 4.38, 22.76], [1.978, 9.783, 16.085], [8.742, 8.136, 17.746], [0.639, 6.193, 18.153], [4.172, 2.63, 22.473], [1.445, 9.628, 22.27], [9.095, 4.378, 24.28], [5.281, 0.878, 22.754], [4.743, 9.551, 19.007], [8.986, 0.373, 18.982], [1.402, 4.38, 24.234], [8.601, 2.318, 18.321], [9.419, 6.13, 22.47], [3.298, 8.8, 15.327], [8.786, 6.647, 13.624], [5.384, 1.007, 20.681], [2.745, 7.053, 14.685], [9.877, 3.022, 17.194], [3.177, 2.508, 15.946], [8.332, 2.785, 13.871], [10.2, 1.932, 15.769], [5.598, 0.495, 13.239], [10.49, 9.503, 18.512], [5.797, 6.38, 16.061], [6.96, 8.339, 16.811], [6.476, 7.382, 13.772], [10.322, 10.169, 15.267], [9.059, 10.15, 10.499], [7.948, 0.906, 20.602], [4.656, 0.98, 16.887], [7.055, 1.021, 14.898], [2.511, 8.099, 19.702]]}, "run_times": ["melt and quench of 2 cells with the learned potential PET-MAD, 64 runs (163 atoms): 2,686 to 6,185 s each on 4 vCPUs (AMD EPYC).", "r²SCAN relaxation, 128 runs (163 atoms): 104 to 767 s each on 16 vCPUs (AMD EPYC, Intel Xeon).", "HSE06 single point, 4 runs (163 atoms): 394 to 766 s each on 16 vCPUs (AMD EPYC, Intel Xeon)."]}